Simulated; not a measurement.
{"formula": "Ga2AlCrSe6", "space_group": "C2/c", "property": "phonon spectrum", "method": {"name": "harmonic phonons by finite displacements in r²SCAN", "program": "The DFT code for the forces and phonopy 4.13 for the interpolation, with our own scripts for the force constants and sums", "known_error": "In our tests of r²SCAN on magnetic insulators, mostly with a U, the highest optical frequency at Γ, without any longitudinal shift, was typically 1% from the measured one and at worst 35% (17 crystals), and the entropy, which lacks the spins' part, up to 22% too low (4)."}, "notes": ["The force constants are from frozen waves at 6 distinct wavevectors, on a superlattice that is at least 13 Å across.", "The LO–TO splitting is from Born charges and ε∞ found by perturbation theory with PBEsol+U, on the crystal as relaxed in PBEsol+U, with a U of 2.8 eV on Cr, so the longitudinal modes and the highest frequency are less sure than the rest.", "The optical frequencies at Γ are without the shift of the longitudinal modes.", "The sums over the modes are given whether or not the crystal survives to each temperature, and leave out anharmonicity, thermal expansion and the spins' part.", "An instability between the calculated wavevectors could be missed, as could a weak one to a uniform strain.", "The Debye temperature is that of a Debye spectrum with the same mean frequency, and can lie far from the usual one, which rests on the sound waves.", "The dispersion's lines are in the reciprocal axes of the conventional cell, and run from Γ up to the wave that doubles the primitive cell. A point with * is interpolated, which is least sure for the lowest branches, and can make a real mode imaginary. At ζ = 0 the longitudinal modes have their shift for that direction.", "Wavevectors q are in the reciprocal axes of the conventional cell.", "The remaining notes are on the crystal's structure and ground state.", "r²SCAN can choose the wrong magnetic order, or give one to a crystal that really has none."], "caution": "Some of these results are doubtful; see the notes after them.", "values": {"has_imaginary_modes": null, "highest_frequency_cm-1": 322, "optical_frequencies_at_gamma_cm-1": [34, 37, 61, 63, 69, 75, 80, 82, 83, 94, 96, 97, 99, 103, 103, 110, 128, 129, 133, 134, 134, 146, 148, 150, 150, 154, 158, 162, 167, 181, 186, 196, 197, 210, 217, 219, 225, 227, 231, 238, 239, 244, 255, 256, 258, 261, 262, 263, 265, 266, 272, 272, 278, 279, 279, 307, 310], "highest_longitudinal_frequency_at_gamma_cm-1": 322, "frequencies_at_zone_boundary_cm-1": {"q = (1, 0, 0)": [10, 25, 48, 49, 56, 65, 71, 74, 75, 78, 84, 89, 93, 95, 96, 97, 106, 113, 115, 117, 130, 133, 135, 136, 142, 143, 143, 144, 150, 156, 156, 159, 178, 193, 197, 202, 205, 212, 213, 226, 229, 237, 239, 242, 247, 256, 259, 261, 261, 261, 264, 266, 267, 268, 280, 288, 288, 306, 310, 320], "q = (1/2, 1/2, 1/2)": [21, 31, 60, 61, 70, 71, 74, 75, 76, 80, 86, 86, 90, 92, 97, 98, 103, 103, 110, 114, 117, 119, 131, 138, 140, 146, 147, 149, 154, 155, 156, 158, 184, 190, 197, 199, 206, 213, 218, 220, 229, 235, 241, 246, 248, 250, 258, 259, 262, 262, 264, 268, 269, 270, 276, 286, 286, 296, 314, 318], "q = (1/2, 1/2, 0)": [23, 33, 45, 49, 52, 59, 63, 68, 73, 81, 90, 92, 93, 96, 97, 102, 104, 105, 112, 118, 123, 125, 128, 138, 140, 144, 148, 150, 150, 159, 167, 171, 180, 182, 194, 196, 212, 216, 217, 223, 228, 235, 242, 242, 253, 256, 259, 259, 260, 262, 264, 265, 266, 270, 273, 279, 288, 300, 308, 317], "q = (0, 0, 1/2)": [26, 26, 59, 59, 63, 63, 71, 71, 79, 79, 87, 87, 89, 89, 100, 100, 106, 106, 111, 111, 115, 115, 123, 123, 146, 146, 149, 149, 158, 158, 167, 167, 189, 189, 202, 202, 212, 212, 217, 217, 230, 230, 239, 239, 250, 250, 256, 256, 262, 262, 268, 268, 269, 269, 273, 273, 289, 289, 316, 316], "q = (1, 0, 1/2)": [30, 30, 62, 62, 69, 69, 75, 75, 81, 81, 85, 85, 92, 92, 99, 99, 99, 99, 110, 110, 118, 118, 138, 138, 144, 144, 150, 150, 152, 152, 160, 160, 182, 182, 191, 191, 214, 214, 217, 217, 234, 234, 237, 237, 254, 254, 258, 258, 261, 261, 268, 268, 269, 269, 289, 289, 295, 295, 316, 316]}, "dispersion_cm-1": {"(ζ, 0, 0)": {"ζ = 0": [0, 0, 0, 34, 43, 61, 63, 69, 75, 80, 82, 83, 94, 97, 98, 99, 103, 105, 110, 128, 129, 134, 134, 135, 147, 148, 150, 150, 154, 158, 162, 167, 186, 187, 196, 207, 210, 217, 219, 225, 227, 231, 238, 241, 244, 255, 256, 258, 261, 262, 264, 266, 266, 272, 278, 279, 279, 279, 307, 316], "ζ = 1/2*": [28, 30, 32, 34, 58, 65, 66, 72, 72, 78, 82, 85, 92, 95, 97, 101, 103, 108, 110, 123, 124, 134, 135, 139, 142, 147, 147, 150, 151, 155, 158, 174, 181, 190, 193, 197, 208, 214, 220, 226, 230, 230, 239, 242, 244, 256, 258, 259, 262, 262, 264, 265, 265, 268, 278, 284, 289, 293, 308, 318], "ζ = 1": [10, 25, 48, 49, 56, 65, 71, 74, 75, 78, 84, 89, 93, 95, 96, 97, 106, 113, 115, 117, 130, 133, 135, 136, 142, 143, 143, 144, 150, 156, 156, 159, 178, 193, 197, 202, 205, 212, 213, 226, 229, 237, 239, 242, 247, 256, 259, 261, 261, 261, 264, 266, 267, 268, 280, 288, 288, 306, 310, 320]}, "(0, ζ, 0)": {"ζ = 0": [0, 0, 0, 35, 37, 61, 63, 69, 75, 80, 82, 83, 95, 95, 97, 99, 103, 103, 111, 128, 129, 133, 134, 135, 146, 148, 150, 150, 154, 159, 162, 167, 181, 186, 196, 197, 210, 217, 219, 225, 227, 231, 239, 242, 244, 255, 256, 258, 261, 262, 263, 265, 266, 272, 272, 278, 279, 307, 308, 310], "ζ = 1/2*": [24, 31, 34, 45, 57, 60, 67, 68, 73, 80, 83, 86, 87, 94, 97, 107, 109, 113, 116, 117, 124, 130, 130, 134, 140, 141, 148, 150, 153, 158, 165, 165, 174, 190, 196, 196, 210, 215, 216, 225, 228, 234, 242, 245, 253, 256, 257, 257, 260, 261, 263, 264, 267, 272, 278, 279, 281, 307, 310, 313], "ζ = 1": [10, 25, 48, 49, 56, 65, 71, 74, 75, 78, 84, 89, 93, 95, 96, 97, 106, 113, 115, 117, 130, 133, 135, 136, 142, 143, 143, 144, 150, 156, 156, 159, 178, 193, 197, 202, 205, 212, 213, 226, 229, 237, 239, 242, 247, 256, 259, 261, 261, 261, 264, 266, 267, 268, 280, 288, 288, 306, 310, 320]}, "(0, 0, ζ)": {"ζ = 0": [0, 0, 0, 34, 39, 61, 63, 69, 75, 80, 82, 83, 94, 96, 97, 99, 103, 103, 110, 128, 129, 134, 134, 135, 146, 148, 150, 150, 154, 158, 162, 167, 182, 186, 196, 197, 210, 217, 219, 225, 227, 231, 238, 240, 244, 255, 256, 258, 261, 262, 263, 266, 270, 272, 278, 279, 279, 283, 307, 322], "ζ = 1/4*": [27, 33, 36, 37, 60, 68, 69, 70, 73, 77, 82, 84, 88, 93, 95, 99, 103, 106, 110, 116, 118, 121, 126, 141, 144, 149, 151, 152, 154, 159, 163, 164, 185, 191, 193, 201, 212, 216, 216, 221, 229, 234, 238, 239, 246, 254, 257, 258, 261, 262, 263, 266, 271, 271, 276, 278, 285, 286, 309, 319], "ζ = 1/2": [26, 26, 59, 59, 63, 63, 71, 71, 79, 79, 87, 87, 89, 89, 100, 100, 106, 106, 111, 111, 115, 115, 123, 123, 146, 146, 149, 149, 158, 158, 167, 167, 189, 189, 202, 202, 212, 212, 217, 217, 230, 230, 239, 239, 250, 250, 256, 256, 262, 262, 268, 268, 269, 269, 273, 273, 289, 289, 316, 316]}}, "density_of_states": {"bin_width_cm-1": 20, "percent_of_modes": [0, 4, 3, 9, 10, 9, 5, 10, 4, 5, 6, 6, 9, 12, 4, 4, 0]}, "mean_frequency_cm-1": 171, "mean_frequency_by_element_cm-1": {"Ga": 171, "Al": 248, "Cr": 216, "Se": 150}, "debye_temperature_of_the_mean_frequency_K": 328, "widest_gap_cm-1": 0, "zero_point_energy_meV_per_atom": 31.8, "vibrational_free_energy_meV_per_atom": {"50 K": 31, "100 K": 27, "200 K": 7, "298 K": -24, "600 K": -160, "1000 K": -401}, "vibrational_entropy_J_per_K_mol_atoms": {"50 K": 4.4, "100 K": 12.3, "200 K": 25.3, "298 K": 34.3, "600 K": 51.2, "1000 K": 63.8}, "isochoric_heat_capacity_J_per_K_mol_atoms": {"50 K": 7.5, "100 K": 15.4, "200 K": 21.6, "298 K": 23.3, "600 K": 24.5, "1000 K": 24.8}, "isochoric_specific_heat_at_298_K_J_per_g_K": 0.337, "mean_on_site_force_constant_N_per_m": {"Ga": 149, "Al": 107, "Cr": 156, "Se": 130}, "rms_displacement_along_one_axis_at_298_K_Å": null, "rms_displacement_along_one_axis_at_0_K_Å": null, "rms_displacement_by_axis_at_298_K_Å": null}, "structure": {"cell": {"a": 12.277, "b": 11.283, "c": 6.539, "beta": 100.63}, "sites": [["Ga", "8f", 0.1814, 0.0936, 0.2971], ["Al", "4e", 0, 0.7589, 0.25], ["Cr", "4e", 0, 0.4116, 0.25], ["Se", "8f", 0.1103, 0.4137, 0.6224], ["Se", "8f", 0.1228, 0.2676, 0.1004], ["Se", "8f", 0.1291, 0.091, 0.6302]], "relaxed_in": "r²SCAN", "starting_structure": "a calculated one from the Alexandria database"}, "ground_state": {"method": "r²SCAN", "program": "dft", "energy_above_hull_meV_per_atom": 79, "magnetic_order": "antiferromagnetic"}, "notes_on_the_results": {"notes": ["The zone's boundary is listed only where a wave doubles the cell. The softest mode there has 93% of its kinetic energy on Se. Se moves furthest.", "The spectrum has no gap wider than 6 cm⁻¹.", "A mode at Γ or on the zone's boundary is too soft, beside the calculation's noise, to be sure of its frequency or that it's real, so the displacements are unsettled and may be far off, and the sums at 50 to 200 K are less sure than the rest.", "The forces are those of its calculated antiferromagnetic order at 0 K.", "The remaining notes are on the crystal's structure and ground state.", "Without a U, the gap in r²SCAN of a compound with moments on an open d shell can be several times too narrow."]}, "run_times": {"this_property": ["r²SCAN single point, 139 runs (spin-polarised): from 1.8 min (40 atoms, 96 k-points) to 27 min (80 atoms, 48 k-points) on 16 vCPUs, summing to 20 h.", "PBEsol+U single point, 8 runs (40 atoms, spin-polarised): from 10 s (12 k-points) to 72 s (48 k-points) on 16 vCPUs, summing to 3.9 min.", "PBEsol+U search for the lowest filling of the orbitals (40 atoms, 4 k-points, spin-polarised, light settings): 82 s on 4 vCPUs (Intel Xeon).", "PBEsol+U relaxation (40 atoms, 24 k-points, spin-polarised, 6 steps): 56 s on 16 vCPUs (Intel Xeon).", "PBEsol+U single point with band energies, 3 runs (40 atoms, 54 k-points, spin-polarised): from 54 s (bands at 27 k-points) to 65 s (bands at 32 k-points) on 16 vCPUs, summing to 3.0 min.", "PBEsol+U DFPT permittivity and Born charges with their ground state (40 atoms, 54 k-points, 72-point k-mesh for the density and further k-points of its own for the field's response, spin-polarised): 9.7 min on 32 vCPUs (AMD EPYC).", "phonopy, phonon spectrum and thermal properties from given force constants (20 atoms): 14 s on 4 vCPUs (Intel Xeon).", "phonopy, phonon density of states from given force constants (20 atoms): 6 s on 4 vCPUs (Intel Xeon).", "phonopy, phonon dispersion from given force constants (20 atoms): 2 s on 4 vCPUs (Intel Xeon).", "Together these used 335 vCPU-hours."]}}